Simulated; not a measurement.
{"formula": "CaAu7Zn5", "space_group": "Imm2", "property": "optical response and colour of a metal", "method": {"name": "r²SCAN", "program": "dft", "known_error": "In our tests on 21 metals, its reflectance near 633 nm missed the measured one by 4 percentage points in the median, but by 19 to 28 in copper, TiN and AuAl₂, and in an earlier test by 38 in VN."}, "notes": ["The spectrum is that of independent particles, without local fields or spin–orbit coupling. The free electrons' damping isn't calculated, but taken as 0.1 eV. The transitions between bands are smeared by 0.1 eV, and their lifetimes, which would smooth peaks and dips, are left out.", "A reflectance is a flat surface's at normal incidence, and the colour is that of its mirror reflection in daylight. They and ε are means over polarisations. The film is free-standing and has that mean ε, and the sunlight is AM1.5G. The sphere is far smaller than the wavelength, and a value for a range is a mean over photon energy.", "r²SCAN puts the filled d bands of Au too high, so any transitions from them begin too low, in a true metal by some tenths of an eV.", "The lowest plasmon is taken as the first energy at which ε₁ rises through zero with an ε₂ under 2, or under 5 if that zero is sharp."], "structure": {"cell": {"a": 5.286, "b": 9.243, "c": 9.085}, "sites": [["Ca", "2a", 0, 0, 0], ["Au", "2a", 0, 0, 0.3335], ["Au", "2a", 0, 0, 0.6586], ["Au", "2b", 0, 0.5, 0.2819], ["Au", "4d", 0, 0.3025, 0.5198], ["Au", "4d", 0, 0.3401, 0.0027], ["Zn", "2b", 0, 0.5, 0.7396], ["Zn", "8e", 0.248, 0.2501, 0.2627]], "relaxed_in": "r²SCAN", "starting_structure": "a calculated one from the Alexandria database"}, "values": {"unscreened_plasma_energy_of_free_electrons_eV": 5.81, "least_unscreened_plasma_energy_over_polarisations_eV": 5.55, "polarisation_of_plasmon_and_onset": "none, as they are those of the mean ε", "lowest_plasmon_eV": null, "interband_onset_eV": null, "reflectance_percent": {"450 nm": 72, "550 nm": 76, "633 nm": 77, "650 nm": 77}, "permittivity_at_633_nm": {"ε1": -20, "ε2": 17}, "interband_ε2": {"0.5 eV": 110, "0.75 eV": 69, "1 eV": 59, "1.25 eV": 39, "1.5 eV": 28, "2 eV": 16, "3 eV": 5.7, "5 eV": 5.2}, "plasmonic_quality_−ε1/ε2_at_633_nm": 1.2, "colour_CIELAB": {"L*": 90, "a*": 0, "b*": 3, "C*": 3}, "sunlight_absorbed_by_an_opaque_piece_percent": 23, "daylight_through_a_10_nm_film_percent": 25, "width_of_hyperbolic_range_eV": 0.0, "absorption_of_a_small_sphere_in_water_um2_per_um3": {"400 to 700 nm": 17, "700 to 1350 nm": 2.5}, "mean_interband_ε2_from_800_to_2500_nm": 58}, "ground_state": {"method": "r²SCAN", "program": "dft", "energy_above_hull_meV_per_atom": 11, "magnetic_order": "none"}, "notes_on_the_results": {"notes": ["The free electrons' plasma energy is 5.81 eV (5.6 along a, 6.0 along b and 5.9 along c). The mean ε₁ first rises through zero at 7.37 eV, but with an ε₂ of 2.6 that is too damped to count as a plasmon. With such a loss a zero counts only if its width is under a fifth of its energy, and this one's width is 5.81 eV. The mean ε has no plasmon up to 22 eV.", "Up to 8 eV, the mean ε₂ of the transitions between bands has a local peak of 5.8 at 4.3 eV. It is already over 1 at 0.3 eV, the lowest energy that is looked at, so no onset is given.", "At 633 nm, depending on the polarisation, it reflects 79% along a, 78% along b and 75% along c, a contrast of 3 points by the unrounded values.", "The absorption of a small sphere of it in water has no strong, clear peak between 0.5 and 5 eV, but rises to 91 μm² per μm³ by 5 eV. The sphere's plasmon needs ε₁ near −3.5 and a small ε₂.", "From 7.16 eV to 7.52 eV, ε₁ is negative for one polarisation and positive for another. But to count as hyperbolic it has to be larger in size than ε₂ in both, and no such range is 0.05 eV wide. Within that stretch it comes nearest at 7.34 eV, where ε is 0.21 + 2.5i along a, −0.07 + 2.7i along b and −0.23 + 2.6i along c."]}, "run_times": {"this_property": ["r²SCAN single point with independent-particle optics (13 atoms, 256 k-points, 128-point k-mesh for the optics, 175 bands, k·p interpolation between the k-points): 2.7 min on 4 vCPUs (AMD EPYC)."]}}